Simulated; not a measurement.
{"formula": "ZrSnSe3S", "space_group": "Pmn2_1", "property": "band gap", "method": {"name": "HSE06, without phonons or spin–orbit coupling, but for the values that name the coupling", "program": "dft", "known_error": "In our tests on 27 semiconductors to which it gave under 1 eV, HSE06 missed the measured gap by 0.2 eV on average."}, "notes": ["The change that spin–orbit coupling makes to the gap is from HSE06 made self-consistent with it.", "The gap with the coupling is the one to compare with measurement.", "In our tests on 16 gaps under 4 eV, HSE06 with the coupling was 0.2 eV narrower than measured on average, and it can be 1 eV narrower in an ionic crystal.", "Coordinates of k are in the reciprocal axes of the conventional cell."], "caution": "The crystal's structure or ground state is in some doubt; see the notes after the results.", "values": {"band_gap_eV": 0.24, "gap_type": "indirect", "valence_top_at": "Γ", "conduction_bottom_at": "zone-boundary point k = (0.5, 0.5, 0.5)", "least_direct_gap_eV": 0.67, "least_direct_gap_at": "Γ", "band_gap_with_spin_orbit_eV": 0.13, "least_direct_gap_with_spin_orbit_eV": 0.58}, "structure": {"cell": {"a": 3.768, "b": 6.599, "c": 12.438}, "sites": [["Zr", "2a", 0, 0.0657, 0], ["Sn", "2a", 0, 0.4222, 0.4781], ["Se", "2a", 0, 0.0762, 0.3625], ["Se", "2a", 0, 0.3994, 0.8596], ["Se", "2a", 0, 0.7517, 0.617], ["S", "2a", 0, 0.7301, 0.1001]], "relaxed_in": "r²SCAN+rVV10", "starting_structure": "a calculated one from the Open Quantum Materials Database"}, "ground_state": {"method": "r²SCAN+rVV10", "program": "dft", "energy_above_hull_meV_per_atom": 96, "band_gap_eV": 0.0, "band_gap_with_spin_orbit_eV": 0.0, "magnetic_order": "none"}, "notes_on_the_results": {"notes": ["The remaining notes are on the crystal's structure and ground state.", "The ground state's bands, in r²SCAN+rVV10, touch or overlap only slightly, and that functional can close a real gap.", "Spin–orbit coupling takes the ground state's density of states at the Fermi level from 0.11 to 0.13 per eV per atom."]}, "run_times": {"this_property": ["HSE06 single point (12 atoms, 48 k-points): 48 s on 16 vCPUs (Intel Xeon).", "HSE06 single point with band energies, 5 runs (12 atoms): from 16 s to 86 s (both of those: 30 k-points, bands at 5 k-points) on 16 vCPUs, summing to 3.2 min.", "HSE06+SOC single point with band energies, 2 runs (12 atoms, 30 k-points): 4.5 min (bands at 1 k-point) and 5.6 min (bands at 5 k-points) on 16 vCPUs (Intel Xeon).", "Together these used 3.8 vCPU-hours."]}}